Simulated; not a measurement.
{"formula": "C17H16N2S", "space_group": "P-1", "property": "relaxed structure and formation energy", "method": {"name": "r²SCAN+rVV10", "program": "dft", "known_error": "On molecular and organic crystals with hydrogen in our tests, none with a Hubbard U, it put 14 formation energies 0.1 eV per atom below their measured enthalpies, and made volumes 5% too small, on average. Its competing phases and elements may have used any of our builds. Put on one zero, their energies agreed within 0.13 meV per atom in nine of ten, but about one magnetic run in fifty ended in another state."}, "notes": ["The hull is built from a list of measured and predicted phases of these elements, in the same method. Most of those were relaxed by a learned potential and then loosely by DFT, which in a few left the potential's cell as it was.", "The formation energy leaves out zero-point energy, which matters with so much hydrogen.", "The cohesive energy is relative to free atoms, and not to free molecules.", "An organic compound can lie far above the hull and still keep, since its bonds change only over high barriers.", "The groups are judged by their atoms' distances, and leave out bonds to metals.", "A label such as C1 counts that element's sites, in the structure's order.", "The formation energy is relative to graphite, H₂ molecules, N₂ molecules and orthorhombic S₈.", "Our list of phases has no other structure of this formula, so none was compared."], "caution": "Some of these results are doubtful; see the notes after them.", "values": {"formation_energy_eV_per_atom": 0.034, "energy_above_hull_meV_per_atom": 220, "cohesive_energy_eV_per_atom": 5.0, "band_gap_eV": 1.66, "gap_is_direct": false, "least_direct_gap_eV": 1.68, "density_g_per_cm3": 1.34, "volume_Å3_per_atom": 9.68, "magnetic_order": "none", "covalent_groups_of_non_metals_per_formula_unit": {"C17H16N2S": 1}, "dimensions_of_bonding": 0, "is_polar": false, "nearest_neighbours_Å": {"C–H": 1.08, "C–N": 1.16, "C–C": 1.36, "C–S": 1.7}, "neighbours": {"C1, C2, C3, C4 and C11": "1 H at 1.08 to 1.09 Å and 2 C at 1.36 to 1.43 Å (C–C–C 112 to 126°)", "C5 and C9": "3 C at 1.38 to 1.50 Å", "C6": "3 C (1 at 1.39 and 2 at 1.41 Å)", "C7 and C10": "1 N at 1.16 Å and 1 C at 1.41 Å (N–C–C 178 to 180°)", "C8": "2 C at 1.39 and 1.42 Å (126° apart) and 1 S at 1.74 Å", "C12 and C13": "2 H at 1.09 to 1.10 Å (106 to 107° apart) and 2 C at 1.49 to 1.54 Å (C–C–C 111 to 115°)", "C14": "1 H at 1.08 Å, 1 C at 1.37 Å and 1 S at 1.70 Å (C–C–S 112°)", "C15": "4 C (3 at 1.53 and 1 at 1.54 Å)", "C16 and C17": "3 H at 1.09 to 1.10 Å and 1 C at 1.53 Å", "H1, H2, H3, H4, H5, H6, H7, H8, H9, H10, H11, H12, H13, H14, H15 and H16": "1 C at 1.08 to 1.10 Å", "N1 and N2": "1 C at 1.16 Å", "S": "2 C at 1.70 and 1.74 Å (92° apart)"}, "lowest_mixture_of_other_formulas": [{"formula": "C", "share_of_atoms": 0.417}, {"formula": "(NH4)2S", "space_group": "Fm-3m", "share_of_atoms": 0.306, "formation_energy_eV_per_atom": -0.377, "structure_is_from": "OQMD"}, {"formula": "CH4", "space_group": "I-43m", "share_of_atoms": 0.278, "formation_energy_eV_per_atom": -0.258, "structure_is_from": "the Materials Project"}], "energy_above_that_mixture_meV_per_atom": 220}, "structure": {"cell": {"a": 8.131, "b": 9.401, "c": 9.648, "alpha": 88.47, "beta": 71.62, "gamma": 84.77}, "sites": [["C", "2i", 0.0044, 0.3809, 0.3648], ["C", "2i", 0.0225, 0.3237, 0.8886], ["C", "2i", 0.0448, 0.4831, 0.26], ["C", "2i", 0.0796, 0.1669, 0.5002], ["C", "2i", 0.0792, 0.4173, 0.775], ["C", "2i", 0.079, 0.1366, 0.0518], ["C", "2i", 0.0921, 0.8391, 0.8507], ["C", "2i", 0.1223, 0.2731, 0.3955], ["C", "2i", 0.1361, 0.2178, 0.9259], ["C", "2i", 0.1844, 0.0241, 0.0899], ["C", "2i", 0.2227, 0.0709, 0.5003], ["C", "2i", 0.2688, 0.4161, 0.6901], ["C", "2i", 0.3178, 0.1928, 0.8243], ["C", "2i", 0.374, 0.1047, 0.3972], ["C", "2i", 0.3917, 0.3343, 0.7628], ["C", "2i", 0.4102, 0.4218, 0.8874], ["C", "2i", 0.4292, 0.6943, 0.3507], ["H", "2i", 0.0514, 0.8398, 0.4264], ["H", "2i", 0.1146, 0.6693, 0.0483], ["H", "2i", 0.1303, 0.6256, 0.5693], ["H", "2i", 0.1804, 0.4902, 0.1962], ["H", "2i", 0.2155, 0.9796, 0.5721], ["H", "2i", 0.2883, 0.3687, 0.5825], ["H", "2i", 0.2848, 0.4452, 0.9713], ["H", "2i", 0.3048, 0.526, 0.6694], ["H", "2i", 0.312, 0.1277, 0.7335], ["H", "2i", 0.34, 0.754, 0.3019], ["H", "2i", 0.3776, 0.5922, 0.391], ["H", "2i", 0.4035, 0.1327, 0.8766], ["H", "2i", 0.4357, 0.7544, 0.4442], ["H", "2i", 0.462, 0.5233, 0.8467], ["H", "2i", 0.5029, 0.0511, 0.3721], ["H", "2i", 0.4982, 0.3627, 0.9381], ["N", "2i", 0.2321, 0.8183, 0.7704], ["N", "2i", 0.2667, 0.9293, 0.122], ["S", "2i", 0.3432, 0.2524, 0.299]], "relaxed_in": "r²SCAN+rVV10", "before_relaxation": {"source": "a measured one from the Crystallography Open Database", "space_group": "P-1", "cell": {"a": 8.241, "b": 9.61, "c": 9.79, "alpha": 87.33, "beta": 71.54, "gamma": 84.33}, "sites": [["C", "2i", 0.0022, 0.384, 0.3622], ["C", "2i", 0.0247, 0.3228, 0.8882], ["C", "2i", 0.0418, 0.4842, 0.2587], ["C", "2i", 0.0791, 0.1712, 0.4967], ["C", "2i", 0.0812, 0.4147, 0.7767], ["C", "2i", 0.0819, 0.1373, 0.0501], ["C", "2i", 0.0895, 0.8401, 0.8532], ["C", "2i", 0.1208, 0.2765, 0.3933], ["C", "2i", 0.1382, 0.2166, 0.9265], ["C", "2i", 0.188, 0.0255, 0.089], ["C", "2i", 0.2239, 0.0774, 0.4959], ["C", "2i", 0.2687, 0.4127, 0.6913], ["C", "2i", 0.3177, 0.1932, 0.8258], ["C", "2i", 0.3706, 0.1126, 0.3961], ["C", "2i", 0.39, 0.3326, 0.7642], ["C", "2i", 0.4069, 0.4177, 0.8864], ["C", "2i", 0.4327, 0.6954, 0.3475], ["H", "2i", 0.0335, 0.8374, 0.4393], ["H", "2i", 0.0938, 0.6707, 0.0577], ["H", "2i", 0.1147, 0.6156, 0.5802], ["H", "2i", 0.1596, 0.4886, 0.2051], ["H", "2i", 0.2183, 0.9984, 0.5587], ["H", "2i", 0.2871, 0.3701, 0.5968], ["H", "2i", 0.2933, 0.438, 0.9572], ["H", "2i", 0.2996, 0.5103, 0.6729], ["H", "2i", 0.3184, 0.1336, 0.7457], ["H", "2i", 0.3547, 0.7475, 0.3019], ["H", "2i", 0.3874, 0.6062, 0.3862], ["H", "2i", 0.392, 0.1433, 0.8777], ["H", "2i", 0.4424, 0.7503, 0.426], ["H", "2i", 0.4554, 0.5057, 0.8472], ["H", "2i", 0.4794, 0.0617, 0.3817], ["H", "2i", 0.4827, 0.3641, 0.933], ["N", "2i", 0.2261, 0.8221, 0.7748], ["N", "2i", 0.2687, 0.9333, 0.1207], ["S", "2i", 0.3382, 0.2591, 0.2989]]}}, "measured": ["Measured at 153 K: a = 8.241 Å, b = 9.610 Å, c = 9.790 Å, α = 87.33°, β = 71.54° and γ = 84.33° (Zhang et al., CrystEngComm, 2015; COD 7218757). The relaxed volume is 4.8% smaller. In the measured cell, the relaxed fractional coordinates put every atom but H within 0.08 Å of its measured place, and every H within 0.22 Å. A measured place of H is often rough, above all where it was found with X-rays, which hardly see H and put it too near the atom that it is bonded to."], "notes_on_the_results": {"notes": ["DFT reaches this structure both by itself and after a learned potential has taken the relaxation's first steps. No distortion of lower symmetry was looked for, except any that an order of spins or orbitals brings, so the crystal may be unstable against one.", "The strongest bonds, judged by their lengths, form separate C₁₇H₁₆N₂S groups, and the shortest contact between those is H–H at 2.10 Å. Between atoms other than H it is C–C at 3.23 Å.", "No moments survive from a start with parallel spins.", "The band gap is indirect, from the zone-boundary point k = (0.5, 0.5, 0.5) to Γ. The least direct gap lies at a point near k = (0.4, 0.37, 0.38). Here k is in the reciprocal axes of the conventional cell.", "In our tests on crystals of molecules, so narrow a gap in r²SCAN+rVV10 was typically 25 to 40% narrower than HSE06's, which may itself be too narrow."]}, "run_times": {"relaxation_and_ground_state": ["The learned potential PET-MAD, first guess at the structure, which DFT may not use (72 atoms): 49 s on 4 vCPUs (AMD EPYC).", "r²SCAN+rVV10 single point, 2 runs (72 atoms, 18 k-points, spin-polarised): 13 to 21 s each on 16 vCPUs.", "r²SCAN+rVV10 relaxation, 5 runs (72 atoms): from 19 s (12 k-points, 7 steps) to 59 s (18 k-points, 13 steps) on 16 vCPUs (Intel Xeon), summing to 3.0 min.", "r²SCAN+rVV10 single point with band energies, 3 runs (72 atoms, 3×3×3 k-mesh): from 40 s (bands at 68 k-points) to 47 s (bands at 30 k-points) on 16 vCPUs (Intel Xeon), summing to 2.1 min.", "Together these used 94 vCPU-minutes."]}}